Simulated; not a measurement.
{"subject": "Si₃Ge with In on 1.56% of the Ge sites (1.9×10²⁰ cm⁻³)", "series": ["Dopants on 1.56% of the Ge sites of Si₃Ge (1.9×10²⁰ cm⁻³)", "In on Ge in Si₃Ge"], "host": {"name": "Si₃Ge", "space_group": "P-4m2", "conventional_vectors_ang": {"a": [0.0, -3.886, 0.0], "b": [3.886, 0.0, 0.0], "c": [0.0, 0.0, 5.493]}, "about": "Its lattice was relaxed beforehand in our DFT code, with r²SCAN. It's an ordered model of an alloy whose real crystals are usually disordered.", "conduction_edge_at": "M", "valence_edge_at": "Γ"}, "cell": {"about": "One neutral dopant in a periodic cell with the undoped lattice, so the dopants form an ordered array, all of them substitutional, with no pairs, clusters or compensating defects. It doesn't show whether so much can be dissolved, or how much of it would be active in a real sample. In particular, one neutral dopant can't form a negative DX centre by taking another's electron.", "formula": "Ge63Si192In", "nearest_dopants_apart_ang": 19.0, "vectors_ang": [[0.0, 15.542, 10.985], [15.542, 0.0, -10.985], [0.0, 15.542, -10.985]]}, "structure": {"method": "r²SCAN in VASP 6.6.1 (our patched build), on a k-mesh of 3×3×3, through Γ, with our own optimiser. PBEsol first relaxed 6 starts with no symmetry in a cell of 64 atoms: the dopant on its site, with its neighbours moved out or in, with a bond broken in either of two ways, and shaken. r²SCAN then relaxed the lowest few there, each with the symmetry that it nearly had, and the best once more with no symmetry and a bond stretched. The lowest, and up to three others that might be lower at this concentration, were then relaxed in this cell. A form with less symmetry is taken only if it's lower by about 0.03 eV. In r²SCAN, a dopant whose valence differs from the replaced atom's began with a moment, and unless one is given lost it, or was lower without it. A hybrid's own relaxation, which wasn't run, might trap a carrier that this leaves free.", "site": "Ge site, beside 4 Si", "point_group": "-42m", "keeps_the_site's_symmetry": true, "dopant's_move_ang": 0.0, "bonds_ang": ["Si 2.520", "Si 2.520", "Si 2.520", "Si 2.520"], "the_replaced_atom's_bonds_ang": ["Si 2.396", "Si 2.396", "Si 2.396", "Si 2.396"], "atoms_near_the_dopant_ang": ["In 0.000 0.000 0.000", "Si 0.000 2.041 1.478", "Si -2.041 0.000 -1.478", "Si 2.041 0.000 -1.478", "Si 0.000 -2.041 1.478", "Ge 0.000 3.916 0.011", "Ge 3.916 0.000 -0.011", "Ge 0.000 -3.916 0.011", "Ge -3.916 0.000 -0.011", "Si 1.949 1.970 2.772", "Si -1.970 -1.949 -2.772", "Si 1.970 -1.949 -2.772", "Si -1.970 1.949 -2.772", "Si 1.970 1.949 -2.772", "Si -1.949 -1.970 2.772", "Si 1.949 -1.970 2.772", "Si -1.949 1.970 2.772"]}, "lattice_strain": {"method": "r²SCAN in VASP 6.6.1 (our patched build): the doped cell's stress, less the undoped cell's and corrected for the plane waves' cutoff and the forces left on its atoms, over the host's stiffness. This is the strain that would free the cell, to first order, averaged over the dopant's orientations. It includes the free carriers' own effect. The bands below are at the undoped lattice, and the gap's further change is the undoped host's under this strain, in r²SCAN.", "known_error": "Against measured lattices, for 17 dopants in Si, Ge, diamond, GaAs, GaSb and two oxides, the median error in the strain over the dopants' density was 0.25 Å³, or 9%, with every sign right, which passed our check. In those oxides, Nb's in SrTiO₃ was 1% too large, and Sn's in In₂O₃ 37% too small. It has no layered host.", "mean_linear_strain_percent": 0.061, "by_axis_percent": {"across c": 0.052, "along c": 0.08}, "linear_strain_over_the_dopants'_density_ang3": 3.25, "gap's_further_change_eV": 0.002}, "bands": {"method": "Each method is a self-consistent run in VASP 6.6.1 (our patched build) on the structure above, with a Gaussian smearing of 0.08 eV and no spin–orbit coupling. Our own script unfolds its orbitals by projecting them on the host's Bloch states. A doped cell's band edge is where most of the weight of the host's edge state has gone, so the dopant's own states may lie in the gap beyond it. Where the dopant splits degenerate states, an edge or valley is the mean of those that fold onto one k-point of the cell. Changes are from the same cell with no dopant, and an edge's own shift is against the mean potential at the cores of the host's atoms beyond the dopant's neighbours. A share on an atom is that of the weight within all the atoms' spheres. Carriers count as free where over half of their orbital (or 35%, if that gives a whole number of them) lies on the host's few states nearest the edge, or nearly all on its nearest dozen, and the edge itself holds some. Two filled orbitals that share one such state evenly count as one. The plane waves reach 330 eV, with the PAW files Ge_GW, In_d_GW and Si_GW. The undoped host's Fermi surface for that many carriers comes from fine k-meshes of its primitive cell, in the same method, at 0 K, and gives the rigid bands' values. The unfolded band's shift and slope at 4 pairs of k-points then give the values with the dopant, and those with the same carriers in a uniform background in its place. Those points lie away from the array's Bragg planes, on HSE06's surface for the nearest of 0.5, 1, 2 or 3 carriers in the cell. An ordered array also slows an orbital just by mixing in the host's states that it folds nearby, as a random alloy wouldn't. So the slope is divided by that which the same mixture of up to 14 of the nearest would have in the rigid bands. The Fermi level and the edges keep the array's repulsion between those states, except among nearly level ones, whose mean is taken. The optical mass is ne²/ε₀ωp², with ωp unscreened, so a measured plasma edge lies lower by about √ε∞. It has no enhancement by phonons. None of these functionals has the carriers' dynamical screening, which narrows a real doped crystal's gap, and only the hybrid has part of their exchange. The array folds host states near the valence edge onto each other, and the dopant's self-consistent potential mixes them. The scattering potential is the root-mean-square matrix element between those that first become nearly level, about 0.08 eV from the edge and 0.40 Å⁻¹ apart, times the cell's volume. Where a second band is nearly level at the same wavevector, the mean includes the element with it too, which may be zero by symmetry. In the Born approximation the rate of scattering between them goes as its square. It isn't a mobility, and says nothing of scattering between other states. It's left out where the dopant mixes them strongly with further levels.", "known_error": "The masses missed our check against measured plasma energies: for 10 pairs of host and dopant, HSE06's median error was 32%, and the meta-GGAs' 19 to 34%. In HSE06, Mo in In₂O₃ got no mass, and counts as a miss. P in Ge was within 1%, Sn in In₂O₃ about 10% too light, C in GaAs 45% too heavy, and Nb in SrTiO₃ 65% too light. Two labs' masses for Al in ZnO themselves differ by a factor of 1.8. The rise of the absorption edge, or of the Fermi level over the valence edge, missed our check: for 10 donors in oxides and GaN, HSE06's was always above the measured one, by a median of 0.24 eV, or 82%, and the meta-GGAs' by 0.23 to 0.29 eV. It had the right order in 39 of the 41 pairs of one lab's samples that differ by over 0.05 eV. The gap's narrowing by carriers missed our check: for Si in β-Ga₂O₃ and Zn in GaAs, HSE06 gave only about 12% of that inferred from measurements, and the meta-GGAs about 5%. In our tests on F in ZnO and Al in Si, a cutoff of 620 eV with finer grids moved the meta-GGAs' change of gap, Fermi level and mass by at most 1%. For Al in 54 atoms of Si, a finer k-mesh moved HSE06's by 3%, 1% and under 1%. The array's shape matters. For 147 dopants in two shapes of cell, scaled to one concentration, r²SCAN's change of gap differed by a median of 0.012 eV (28% of it), and for one in ten by over 0.04 eV, or more than its own size. Between two shapes of cell, for 120 donors and acceptors in r²SCAN, the dopant's effect on the Fermi level differed by a median of 0.006 eV (2% of its depth), and for one in ten by over 0.04 eV (9%). Its effect on the mass differed by under 4% of the mass for nine in ten.", "r²SCAN, a meta-GGA": {"k_mesh": "3×3×3, through Γ", "spin": "It was run without spin.", "outcome": "Each dopant gives 1 free hole to the host's valence band, or 1.9×10²⁰ cm⁻³.", "undoped_gap_eV": 0.553, "gap_change_eV": -0.057, "conduction_edge": {"shift_eV": 0.017, "weight_kept_percent": 99, "on_the_dopant_percent": 0.7}, "valence_edge": {"shift_eV": 0.074, "weight_kept_percent": 83, "on_the_dopant_percent": 3.9, "split_between": [{"shift_eV": -0.195, "weight_percent": 16}, {"shift_eV": 0.074, "weight_percent": 83}]}, "next_valleys": [{"band": "conduction", "at": "0.33 of the way from Γ to Z", "from_the_edge_when_undoped_eV": 0.189, "change_eV": -0.002}], "free_holes": {"with_the_dopant": {"fermi_level_below_the_valence_edge_eV": 0.107, "fermi_level_below_the_conduction_edge_eV": 0.603, "optical_mass_in_electron_masses": 0.326, "unscreened_plasma_energy_eV": 0.892}, "undoped_in_a_uniform_background": {"gap_change_eV": 0.004, "fermi_level_below_the_valence_edge_eV": 0.124, "optical_mass_in_electron_masses": 0.308, "unscreened_plasma_energy_eV": 0.918}, "undoped_with_rigid_bands": {"fermi_level_below_the_valence_edge_eV": 0.124, "optical_mass_in_electron_masses": 0.308, "optical_mass_by_axis": {"across c": 0.31, "along c": 0.304}, "unscreened_plasma_energy_eV": 0.919, "states_at_the_fermi_level_per_eV_cm3": 2.6e+21}, "rigid_bands'_change_with_spin_orbit_coupling": {"fermi_level's_depth_eV": 0.035, "optical_mass_percent": 14}}, "band_at_the_fermi_surface": {"slope_over_the_undoped_band's": 0.94, "at_each_pair_of_k_points": [0.95, 0.96, 0.94, 0.93], "with_only_the_seven_nearest_put_down_to_the_array": 0.94, "with_the_array's_own_slowing": 0.89, "weight_kept_percent": 67, "on_the_dopant_percent": 5.1, "mostly_in_its_shell": "p", "on_the_replaced_atom_when_undoped_percent": 0.6}, "scattering_potential_for_holes_eV_ang3": 310.0, "notes": ["The dopant's effect on the Fermi level's depth is uncertain, as another method's note shows.", "The mass with the dopant is rough, and may change much with the cell, since the band keeps only 67% of its weight at the sampled k-points."]}, "TASK, a meta-GGA made for band gaps": {"k_mesh": "3×3×3, through Γ", "spin": "It was run without spin.", "outcome": "Each dopant gives 1 free hole to the host's valence band, or 1.9×10²⁰ cm⁻³.", "undoped_gap_eV": 0.757, "gap_change_eV": -0.063, "conduction_edge": {"shift_eV": 0.017, "weight_kept_percent": 99, "on_the_dopant_percent": 0.5}, "valence_edge": {"shift_eV": 0.08, "weight_kept_percent": 84, "on_the_dopant_percent": 3.8, "split_between": [{"shift_eV": -0.226, "weight_percent": 15}, {"shift_eV": 0.08, "weight_percent": 84}]}, "next_valleys": [{"band": "conduction", "at": "0.33 of the way from Γ to Z", "from_the_edge_when_undoped_eV": 0.254, "change_eV": -0.002}], "free_holes": {"with_the_dopant": {"fermi_level_below_the_valence_edge_eV": 0.119, "fermi_level_below_the_conduction_edge_eV": 0.812, "optical_mass_in_electron_masses": 0.297, "unscreened_plasma_energy_eV": 0.935}, "undoped_in_a_uniform_background": {"gap_change_eV": 0.004, "fermi_level_below_the_valence_edge_eV": 0.138, "optical_mass_in_electron_masses": 0.28, "unscreened_plasma_energy_eV": 0.964}, "undoped_with_rigid_bands": {"fermi_level_below_the_valence_edge_eV": 0.138, "optical_mass_in_electron_masses": 0.28, "optical_mass_by_axis": {"across c": 0.282, "along c": 0.276}, "unscreened_plasma_energy_eV": 0.964, "states_at_the_fermi_level_per_eV_cm3": 2.3e+21}}, "band_at_the_fermi_surface": {"slope_over_the_undoped_band's": 0.94, "at_each_pair_of_k_points": [0.94, 0.95, 0.94, 0.93], "with_only_the_seven_nearest_put_down_to_the_array": 0.94, "with_the_array's_own_slowing": 0.88, "weight_kept_percent": 68, "on_the_dopant_percent": 5.1, "mostly_in_its_shell": "p", "on_the_replaced_atom_when_undoped_percent": 0.6}, "scattering_potential_for_holes_eV_ang3": 350.0, "notes": ["The dopant's effect on the Fermi level's depth is uncertain, as another method's note shows.", "The mass with the dopant is rough, and may change much with the cell, since the band keeps only 68% of its weight at the sampled k-points."]}, "LAK, a meta-GGA made for gaps and bonding": {"k_mesh": "3×3×3, through Γ", "spin": "It was run without spin.", "outcome": "Each dopant gives 1 free hole to the host's valence band, or 1.9×10²⁰ cm⁻³.", "undoped_gap_eV": 0.929, "gap_change_eV": -0.071, "conduction_edge": {"shift_eV": 0.017, "weight_kept_percent": 99, "on_the_dopant_percent": 0.5}, "valence_edge": {"shift_eV": 0.087, "weight_kept_percent": 78, "on_the_dopant_percent": 4.9, "split_between": [{"shift_eV": -0.184, "weight_percent": 20}, {"shift_eV": 0.087, "weight_percent": 78}]}, "next_valleys": [{"band": "conduction", "at": "0.33 of the way from Γ to Z", "from_the_edge_when_undoped_eV": 0.156, "change_eV": -0.002}], "free_holes": {"with_the_dopant": {"fermi_level_below_the_valence_edge_eV": 0.099, "fermi_level_below_the_conduction_edge_eV": 0.957, "optical_mass_in_electron_masses": 0.351, "unscreened_plasma_energy_eV": 0.86}, "undoped_in_a_uniform_background": {"gap_change_eV": 0.004, "fermi_level_below_the_valence_edge_eV": 0.12, "optical_mass_in_electron_masses": 0.321, "unscreened_plasma_energy_eV": 0.899}, "undoped_with_rigid_bands": {"fermi_level_below_the_valence_edge_eV": 0.12, "optical_mass_in_electron_masses": 0.321, "optical_mass_by_axis": {"across c": 0.322, "along c": 0.318}, "unscreened_plasma_energy_eV": 0.899, "states_at_the_fermi_level_per_eV_cm3": 2.6e+21}}, "band_at_the_fermi_surface": {"slope_over_the_undoped_band's": 0.91, "at_each_pair_of_k_points": [0.91, 0.93, 0.91, 0.9], "with_only_the_seven_nearest_put_down_to_the_array": 0.91, "with_the_array's_own_slowing": 0.85, "weight_kept_percent": 61, "on_the_dopant_percent": 6.3, "mostly_in_its_shell": "p", "on_the_replaced_atom_when_undoped_percent": 0.5}, "scattering_potential_for_holes_eV_ang3": 360.0, "notes": ["The dopant's effect on the Fermi level's depth is uncertain. Against the uniform background it's -0.02 eV by the sampled k-points, but +0.01 eV by the two cells' own k-meshes, of a depth of 0.10 eV.", "The mass with the dopant is rough, and may change much with the cell, since the band keeps only 61% of its weight at the sampled k-points."]}, "no_result": {"HSE06": "It wasn't run in this cell."}, "agreement": "The methods agree on the number of free carriers. At the undoped lattice the gap narrows in r²SCAN, TASK and LAK. Against the rigid bands', the optical mass changes by no more than 8% in r²SCAN and TASK, and rises in LAK. That difference may be due to the correction for the array, rather than to the functionals."}, "run_times": ["PBEsol relaxation of a doped cell in VASP, 6 runs (64 atoms): 244 to 492 s each on 8 vCPUs (AMD EPYC).", "r²SCAN relaxation of a doped cell in VASP (64 atoms): 666 s on 16 vCPUs (AMD EPYC).", "r²SCAN relaxation of a doped cell in VASP, 2 runs (64 to 256 atoms): 870 to 5,129 s each on 32 vCPUs (Intel Xeon).", "r²SCAN bands of the doped cell in VASP (256 atoms): 5,545 s on 32 vCPUs (Intel Xeon).", "r²SCAN bands of the undoped cell in VASP (256 atoms): 4,386 s on 32 vCPUs (AMD EPYC).", "r²SCAN bands of the undoped cell with carriers in a uniform background in VASP (256 atoms): 5,598 s on 32 vCPUs (AMD EPYC).", "TASK bands of the doped cell in VASP (256 atoms): 5,483 s on 32 vCPUs (Intel Xeon).", "TASK bands of the undoped cell in VASP (256 atoms): 4,530 s on 32 vCPUs (Intel Xeon).", "TASK bands of the undoped cell with carriers in a uniform background in VASP (256 atoms): 5,767 s on 32 vCPUs (AMD EPYC).", "LAK bands of the doped cell in VASP (256 atoms): 5,477 s on 32 vCPUs (AMD EPYC).", "LAK bands of the undoped cell in VASP (256 atoms): 6,159 s on 32 vCPUs (Intel Xeon).", "LAK bands of the undoped cell with carriers in a uniform background in VASP (256 atoms): 5,829 s on 32 vCPUs (Intel Xeon).", "r²SCAN stress of the doped cell in VASP (256 atoms): 7,196 s on 32 vCPUs (AMD EPYC).", "r²SCAN stress of the undoped cell in VASP (256 atoms): 7,650 s on 32 vCPUs (AMD EPYC)."]}